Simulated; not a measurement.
{"film": "Ni", "face": "Ni(111)", "precursor": "NiCl2", "co_reactants": ["HCHO"], "about": "A calculated cycle of thermal atomic layer deposition (ALD), in growth on one face of the film itself, so it says nothing of nucleation on another material. Its values are calculated, and use a measurement only where they say so. The precursor and the process may never have been tried, and volatility wasn't calculated. * marks an adsorbed species, (g) a gas and (s) a solid. Formulas show which atoms are joined, and no multiple bonds.", "caveat": "In rev-vdW-DF2's tests of this slab with Cl, CO and an adatom, a finer k-mesh than the energies' moved an energy of adsorption by up to 0.01 eV (0.8%), a wider cell (where the site was the same) by 0.007 eV (0.4%), and more held layers by 0.01 eV (0.6%), where the percentages are of those energies' mean size. r²SCAN+rVV10 makes the clean slab a stronger magnet than rev-vdW-DF2 does (0.81 μB an atom against 0.65), and can stand apart on it: counted from CH₄ and H₂, it puts a C atom 0.48 eV higher, against at most 0.13 on the pure metals without spin.", "series": ["Thermal ALD on Ni(111) with HCHO, in which the metal's precursor changes", "Thermal ALD on Ni(111) from NiCl2, in which the co-reactant changes", "Thermal ALD from NiCl2 and HCHO, in which the film or its face changes"], "conditions": "NiCl2 at 10 Pa for 2 s, then HCHO at 100 Pa for 10 s, each followed by 5 s in vacuum. Single NiCl2 units are in equilibrium with larger molecules, which are taken to land as such units with no barrier.", "method": {"slab": "The slab was cut from the crystal at rev-vdW-DF2's lattice (a = 3.497 Å), and is 6.1 Å thick, with its lowest 50% of atoms held. It's a magnet in rev-vdW-DF2, with up to 0.7 μB on an atom, and the learned potentials that proposed its structures take no spin.", "dft": "Plane-wave PAW DFT in our DFT code. Each adsorbed fragment and each step was calculated alone on a slab about 11 to 14 Å wide. Learned potentials proposed poses and paths, and rev-vdW-DF2 gave the structures and the adsorbates' harmonic vibrations. r²SCAN+rVV10, optB88-vdW and RPBE are single points on those. optB88-vdW is close kin to rev-vdW-DF2, so their agreement shows little. RPBE has no dispersion, and can leave a molecule unbound on those structures, which acts as a false barrier to its landing, so its kinetics means little for bulky precursors.", "network": "The steps were listed by rule: the loss of each ligand, the scissions of small fragments, chosen transfers of H and of ligands, and the ways to volatile products. A step outside that list may be faster. A metal complex or silane that any of our cycles doses is taken only in the pose in which it lands, even where a step makes it on the face. Some have a form that is lower by 0.2 to about 2 eV, so such a step can be far too slow. No step here joins C* to C2*, which can matter. ", "rates": "Harmonic transition-state theory, on the adsorbates' own modes less a saddle's lowest, with those under 50 cm⁻¹ raised to that, and ideal gases with their full entropy. There's no tunnelling, and equivalent paths count once. Diffusion and a molecule's landing in its adsorbed state are assumed to have no barrier. An atom joins or leaves a solid, with no barrier, as a bare adatom. On a flat face a lone one usually lies well above the solid, so the last ligand may leave more easily at a real step or island. A metal atom can also do so with one of the face's O, as at a kink, and in a further run with one halogen. Either can give etching, which may or may not be real. Where DFT's layers of a compound film's own elements, or of Al or Zn, gather into islands, atoms also pass straight between those and the solids, which can speed etching as well as growth, though a step's values are a lone adatom's. Other atoms first have to leave theirs.", "simulation": "Our own mean-field rate equations, with 15 sites a nm² and nothing fitted to measurements, ran from the clean face for up to 100 cycles. Residues can go on building up for thousands, so even a growth that isn't marked as still changing may later fall, or stop. By-products never return, one with a metal, Si or B but no C or H leaves no faster than its vapour pressure in that functional allows (where it isn't also a reactant, and the calculated solids and 100 Pa of O2 can make it up; RPBE's is often many powers of ten above the others', and can give false etching), and the face keeps its structure. In a cycle, residues stay on top and block the face, and a solid that their chemical potentials favour is only noted. The precursor was also run by itself, on the steps that all its cycles on this face share, and once more with its metal's carbides, nitrides, oxides and phosphides free to grow and one atomic layer of the film within reach. Any carbon of its own can also become graphite, with no barrier, in a third such run, and in no other. In those three its own O, and its N except on a nitride, are crowded as its other fragments are. No other solid has a surface of its own, so the model can miss the growth of an oxide that ends a real window. The cycles ended sooner only where they repeated exactly, or were very slow to integrate. Any others are marked as still changing if their deposit varied by over 5% plus 0.005 atoms a nm² in the last 30, unless they swing. A swing's mean can depend on the time steps. Bare foreign adatoms that are under 1e-20 a site name no solid, unless the face also holds islands of them, or bare carbon chains.", "crowding": "A fragment's binding weakens as in DFT's layers of it, or of one with the same two or more atoms other than H, and steeply beyond the densest, which a small cell can make too sharp for a large ligand. Any other, and NH3, is raised by the layer's spreading pressure times its van der Waals footprint, and if it's volatile by at most its binding. Any attraction in DFT's layers is left out, unless single atoms gather into islands. A gas with a calculated vapour pressure counts as volatile above 1e-4 Pa, a sharp switch that can itself start or stop the growth. Only this cycle's own layers lend their curves, so another cycle on this face may crowd the same fragment differently. A molecule that may lie on top of the layer takes almost no room, so one that evaporates slowly can pile up past a layer. A metal complex's saddle is raised as its reactants are, and any other by the mean of its two sides. There are no hydrogen bonds between unlike species, so NH3 and H2O are hindered too much. In 5678 of our rev-vdW-DF2 calculations of a fragment or a saddle in a layer of another, made after this rule was chosen, the mean rise was 0.52 eV, and 0.80 eV by this rule, whose mean error was 0.50 eV (77% of the rises' mean size). 40% of those layers were of O, CO, Cl or F, and 75% on pure metals. A full layer can jam, since a step's products need their whole size in it, which can give a false lack of growth. Growth can be very sensitive to those sizes: making one residue 7% smaller cut one cycle's a hundredfold, and giving fragments that differ only in H their own sizes, in place of one, moved some onsets by over 200 K, in several functionals alike. The model also assumes that H crowds only H, that bare metal atoms crowd only each other, that a co-reactant's own O, N, halogen, Si, B, Al or Zn species crowd only each other (but for O beside a halide or oxide precursor), and that all the rest crowd each other. In DFT's layers those groups do crowd each other. The assumption stands in for a real layer's defects and for reactions on top of it, so the groups' amounts can add up to more than a real face holds. One further run has a single group."}, "checks_against_measurements": ["This model missed our pass mark against published processes (70% of each outcome right, and temperatures within 50 K, better than guessing their median and 75% in order). So did an earlier version, whose cases guided its changes. It ran at its own doses, on flat faces, and is fitted to no case, but wasn't built blind to any. Growth counted, self-limited or not, at any temperature that the paper tried, unless one foreign solid stayed favoured. The figures are rev-vdW-DF2's. Its new cases are too few for a pass. Of 6 processes that grew the metal, it grew it in 3, but all of those are just old cases with one more dose. In 6 that grew an oxide or a nitride, it grew no metal, but nothing else either. For 7 precursors, its temperatures of decomposition were a mean 219 K from the published ones (42% of the absolute temperature; +162 K with its sign), or 120 K (23%; +40 K) if their carbon can become graphite, against 85 K for guessing their median. Many of the published ones are only upper bounds, and one is disputed. On the old cases, which are no test of the changes, it grew the metal in 19 of the 24 that did (RPBE in 4, and rev-vdW-DF2 in 2 if every adsorbate crowds every other), and wrongly in 3 of the 11 that didn't. It was off by 78 K (16%; +58 K) in 18 lowest reported temperatures of growth, against 47 K for guessing, and by 267 K (50%; +255 K) in 8 of decomposition, or 126 K (24%; +37 K) with graphite, against 86 K. Temperatures outside 50 to 650 °C count as those ends, and without graphite 9 of the 15 precursors didn't decompose below 650 °C. Most of the processes that grew the metal burn the ligands of Ru, Rh or Ir, and none confirms the model's growth from a chloride, or of a silicide or an aluminide.", "The model also missed our pass mark on published processes for Co, Cu, Ni, Pt, W and four nitrides, with no silicide or aluminide among them. They were listed beforehand, but the model was then changed after runs on closely related cycles, and a few weren't calculated. In rev-vdW-DF2 it grew the metal in 13 of 15 that did (7 if every adsorbate crowds every other, and 4 in RPBE), though two of those were only a Cu precursor's own decomposition. The count stayed at 13 until more of nitrogen's steps were added, which made it 14, but that came after these results had been seen, so the gain is no test. It grew the metal in just 2 of 12 more that had been set aside as poorer tests. It grew a conducting nitride in 2 of 10 that did, and only from 450 °C. Of 28 that gave an oxide, another nitride or nothing, it wrongly grew the conductor in 11 (4 with that crowding), and nothing in 14. With O₂ or O₃ as the only co-reactant, all 12 processes of Co, Cu, Ni and W really gave oxides, but it gave the metal in 7. It was off by a mean 122 K (23% of the absolute temperature; +89 K with its sign) in 11 lowest reported temperatures of growth, most of all on the nitrides, against 79 K for guessing their median. In 11 temperatures of decomposition, many only bounds and none on Cu or Ni, it was off by 264 K (51%; +264 K), or 135 K (26%; +84 K) with graphite, against 66 K. Those figures count as 650 °C the 2 that didn't grow below that, and the 7 that didn't decompose (1 with graphite).", "Against the tabulated enthalpies of 26 whole reactions of 12 precursors (halides, carbonyls and RuO₄), for each molecule of precursor, the mean absolute error was 1.57 eV (47% of the mean size) in rev-vdW-DF2, 1.59 (47%) in r²SCAN+rVV10, 1.94 (57%) in optB88-vdW and 1.76 (52%) in RPBE. Every one was too far uphill in every method, so the methods' spread doesn't show this error. VASP repeated three of them in all but RPBE, and was a further 0.05 to 0.36 eV uphill (2% to 13% of the error). In rev-vdW-DF2, 93 differences between them of over 0.3 eV (5.1 on average) were 15% off, and 95% had the right sign. So rev-vdW-DF2 missed our pass mark (0.5 eV and 15%). For 3 that burn two precursors' ligands, the mean absolute error was 5.53 eV (8.9% of the mean size) in rev-vdW-DF2, 4.46 (7.1%) in r²SCAN+rVV10, 5.67 (9.1%) in optB88-vdW and 4.88 (7.8%) in RPBE. So rev-vdW-DF2 missed our pass mark (the same).", "Against 15 barriers of small molecules on Ru, Rh, Ir and NiAl, derived from measurements (three are those of functionals that match molecular beams, one of them RPBE), the mean absolute error was 0.41 eV (46% of the mean size) in rev-vdW-DF2, 0.50 (55%) in r²SCAN+rVV10, 0.35 (39%) in optB88-vdW and 0.16 (18%) in RPBE. On average rev-vdW-DF2 put the 7 from the gas 0.56 eV (77%) too low, the 5 splittings on the surface 0.29 eV (31%) too low and the 3 recombinations 0.28 eV (22%) too high. In rev-vdW-DF2, 29 differences between them of over 0.2 eV (0.87 on average) were 58% off, and 86% had the right sign. So rev-vdW-DF2 missed our pass mark (0.2 eV and 25%, with differences under 50% off and 85% right in sign). RPBE met it. Trends between faces are barely tested. No measured case had a halogen, a precursor or a large ligand, or was on Mo or a silicide.", "Against 9 binding energies of H, O and small molecules on Ru, Rh and Ir, derived from measurements, the mean absolute error was 0.33 eV (29% of the mean size) in rev-vdW-DF2, 0.49 (43%) in r²SCAN+rVV10, 0.33 (29%) in optB88-vdW and 0.29 (25%) in RPBE. In rev-vdW-DF2, all of them were too strong. RPBE's error is mostly that of NH₃ and two alkanes, which it binds too weakly or not at all. In rev-vdW-DF2, 7 differences between them of over 0.2 eV (0.61 on average) were 25% off, and 100% had the right sign. So rev-vdW-DF2 missed our pass mark (0.2 eV and 25%, with differences under 50% off and 85% right in sign). Trends between faces are barely tested. No measured case had a halogen, a precursor or a large ligand, or was on Mo or a compound."], "this_network": {"fragments": 39, "steps": {"with a saddle": 59, "with an estimated top": 3, "dropped, since a fragment of theirs falls apart by itself": 1}, "layers": 11}, "how_steps_are_given": "Each functional's list is the reaction energy and the barrier (electronic, in eV), and log10 of the rate constant per second at 200, 300 and 400 °C. All are for the bare face, and count from reactants that lie apart, so crowding changes them. A rate is the constant times each reactant's coverage, and a landing's is for one site at its dose's pressure. The bonds and the prefactor are rev-vdW-DF2's, and the prefactor goes with the electronic barrier at 300 °C. The lists of fastest steps rank only scissions, chosen transfers and desorption, and not additions or most other reverse steps, which may be faster.", "cycle": {"simulation": "rev-vdW-DF2's at 300 °C", "outcome": "self-limited growth", "its last cycle's balance for each Ni atom, to two figures, without traces but with side reactions, which an endless supply of gas can make huge": "0.051 [NiCl2]2(g) + 0.9 NiCl2(g) + 1600 HCHO(g) → Ni(s) + 1600 CO(g) + 1600 H2(g) + 2 HCl(g)", "route": "One closed route along that cycle's net flows, for one unit of Ni. Others run beside it, so its net reaction needn't be the balance.", "net": {"reaction": "NiCl2(g) + HCHO(g) → Ni(s) + CO(g) + 2 HCl(g)", "electronic energy, and free energy at 200, 300 and 400 °C with each gas at 1 bar, in eV": {"rev-vdW-DF2": [-1.01, -1.64, -1.74, -1.84], "r²SCAN+rVV10": [-0.61, -1.24, -1.34, -1.44], "optB88-vdW": [-0.9, -1.53, -1.63, -1.73], "RPBE": [-0.61, -1.24, -1.34, -1.44]}, "agreement": "The functionals agree on the sign at 300 °C, where they differ by up to 0.40 eV, or 26% of its mean size.", "by_other_methods": {"about": "Enthalpy at 298 K, partly from measurement. The gases and the solid's free atoms are in each method, in Gaussians, with rev-vdW-DF2's vibrations. The atoms condense by their elements' measured enthalpies of sublimation (CRC Handbook, 2000), and a compound forms from its elements in rev-vdW-DF2. It has no spin–orbit coupling, whose lowering of a heavy atom would put deposition further downhill. No rate or simulation uses it. Against the tabulated enthalpies of 12 reductions of gaseous halides and oxides by H₂, the mean absolute error was 0.46 eV (20% of the mean size) in ωB97M-V, 0.55 (23%) in ωB97M(2) and 0.35 (15%) in CCSD(T). So ωB97M-V missed our pass mark (0.5 eV and 15%). On the 26 reactions by which the slabs' methods were checked, the mean absolute error was 0.72 eV (21% of the mean size) in ωB97M-V, 0.85 (25%) in ωB97M(2) and 0.32 (9.4%) in CCSD(T). On the 3 that burn ligands, the mean absolute error was 1.68 eV (2.7% of the mean size) in ωB97M-V, 1.68 (2.7%) in ωB97M(2) and 0.32 (2.1%) in CCSD(T) (on the 1 that gave a value). No scored case had Rh or Ir. The double hybrid ωB97M(2) can break down on Ni and Co complexes: it gives 4.0 eV for Ni(CO)4 → Ni + 4 CO, over twice CCSD(T)'s 1.9. No scored case had Co.", "enthalpy_at_25_°C_eV": {"CCSD(T)": -1.2, "ωB97M-V": -1.22, "ωB97M(2)": -1.05}}}, "doses": [{"dose": "NiCl2", "sum": "NiCl2(g) → Ni(s) + 2 Cl*", "steps": [{"step": "NiCl2(g) → NiCl2*", "rev-vdW-DF2": [-3.18, 0.0], "r²SCAN+rVV10": [0.0], "optB88-vdW": [-3.14, 0.0, 3.5], "RPBE": [-1.83, 0.0, 3.9]}, {"step": "NiCl2* → NiCl* + Cl*", "rev-vdW-DF2": [0.14, 0.32, 9.3, 9.8, 10.3], "r²SCAN+rVV10": [0.07, 0.27, 9.8, 10.3, 10.6], "optB88-vdW": [0.14, 0.32, 9.3, 9.9, 10.3], "RPBE": [0.12, 0.31, 9.4, 10.0, 10.4], "bonds_at_the_saddle": "Ni–Cl 2.81 Å", "log10_prefactor": 12.7}, {"step": "NiCl* → Ni* + Cl*", "rev-vdW-DF2": [0.01, 0.23, 9.9, 10.4, 10.7], "r²SCAN+rVV10": [-0.02, 0.14, 10.9, 11.2, 11.4], "optB88-vdW": [0.05, 0.28, 9.5, 10.0, 10.4], "RPBE": [0.12, 0.37, 8.5, 9.1, 9.6], "bonds_at_the_saddle": "Ni–Cl 2.77 Å", "log10_prefactor": 12.4}, {"step": "Ni* → Ni(s)", "reaction_energy_eV": {"rev-vdW-DF2": -1.17, "r²SCAN+rVV10": -1.26, "optB88-vdW": -1.11, "RPBE": -1.05}}]}, {"dose": "HCHO", "sum": "HCHO(g) + 2 Cl* → CO(g) + 2 HCl(g)", "steps": [{"step": "HCHO(g) → HCHO*", "rev-vdW-DF2": [-1.02, 0.0, 5.2, 5.1, 5.1], "r²SCAN+rVV10": [-1.3, 0.0, 5.2, 5.1, 5.1], "optB88-vdW": [-1.02, 0.0, 5.2, 5.1, 5.1], "RPBE": [-0.23, 0.0, 2.8, 2.6, 2.5]}, {"step": "HCHO* → HCO* + H*", "rev-vdW-DF2": [-0.39, 0.33, 11.1, 11.5, 11.8], "r²SCAN+rVV10": [-0.24, 0.41, 10.2, 10.8, 11.2], "optB88-vdW": [-0.32, 0.41, 10.2, 10.8, 11.2], "RPBE": [-0.35, 0.35, 10.9, 11.3, 11.6], "bonds_at_the_saddle": "C–H 1.55 Å", "log10_prefactor": 14.4}, {"step": "HCO* → CO* + H*", "rev-vdW-DF2": [-1.26, 0.21, 11.3, 11.7, 11.9], "r²SCAN+rVV10": [-1.22, 0.16, 11.8, 12.1, 12.2], "optB88-vdW": [-1.21, 0.25, 10.9, 11.3, 11.6], "RPBE": [-1.31, 0.22, 11.2, 11.6, 11.8], "bonds_at_the_saddle": "C–H 1.17 Å", "log10_prefactor": 13.5}, {"step": "CO* → CO(g)", "rev-vdW-DF2": [2.01, 2.01, -4.7, -1.1, 1.4], "r²SCAN+rVV10": [2.03, 2.03, -4.9, -1.3, 1.2], "optB88-vdW": [1.93, 1.93, -3.9, -0.4, 2.0], "RPBE": [1.48, 1.48, 1.0, 3.6, 5.4], "log10_prefactor": 16.5}, {"step": "Cl* + H* → HCl*", "times": "2", "note": "Its top isn't a converged saddle, but is held where a learned potential's was.", "rev-vdW-DF2": [1.69, 1.76, -0.1], "r²SCAN+rVV10": [1.96, 2.07, -6.8, -2.8, 0.0], "optB88-vdW": [1.63, 1.68, -2.6, 0.6, 2.9], "RPBE": [1.41, 1.41, 0.2, 3.0, 5.0], "log10_prefactor": 15.4}, {"step": "HCl* → HCl(g)", "times": "2", "rev-vdW-DF2": [0.23, 0.23, 11.3, 11.6, 11.8], "r²SCAN+rVV10": [0.32, 0.32, 10.4, 10.8, 11.1], "optB88-vdW": [0.26, 0.26, 11.0, 11.4, 11.6], "RPBE": [-0.19, 0.0, 13.0, 13.1, 13.1], "log10_prefactor": 13.7}]}]}, "competing_reactions": {"fastest_steps_of_each_reactant_and_ligand": {"NiCl2*": [{"step": "NiCl2* → NiCl* + Cl*", "values": "as above"}, {"step": "NiCl2* + H* → NiCl* + HCl*", "note": "Its top is the highest of several saddles.", "rev-vdW-DF2": [1.83, 1.87, -5.4, -1.8, 0.7], "r²SCAN+rVV10": [2.04, 2.1, -7.9, -3.9, -1.1], "optB88-vdW": [1.77, 1.78, -4.5, -1.0, 1.4], "RPBE": [1.53, 1.53, -1.3, 1.8, 3.9], "bonds_at_the_saddle": "Ni–Cl 3.53 Å, Cl–H 1.30 Å", "log10_prefactor": 14.6}, {"step": "NiCl2* → NiCl2(g)", "rev-vdW-DF2": [3.18, 3.18, -16.5, -10.7, -6.7], "r²SCAN+rVV10": [-17.1, -11.3, -7.2], "optB88-vdW": [3.14, 3.14, -16.1, -10.4, -6.4], "RPBE": [1.83, 1.83, -2.2, 1.1, 3.3], "log10_prefactor": 17.2}], "HCHO*": [{"step": "HCHO* → HCO* + H*", "values": "as above"}, {"step": "HCHO* → HCHO(g)", "rev-vdW-DF2": [1.02, 1.02, 7.0, 8.7, 9.9], "r²SCAN+rVV10": [1.3, 1.3, 4.0, 6.2, 7.8], "optB88-vdW": [1.02, 1.02, 7.0, 8.7, 9.9], "RPBE": [0.23, 0.23, 13.0, 13.1, 13.1], "log10_prefactor": 17.7}, {"step": "HCHO* → CH2* + O*", "rev-vdW-DF2": [-0.54, 0.82, 5.0, 6.4, 7.4], "r²SCAN+rVV10": [-0.55, 0.79, 5.3, 6.6, 7.6], "optB88-vdW": [-0.46, 0.89, 4.2, 5.7, 6.8], "RPBE": [-0.39, 0.95, 3.6, 5.2, 6.4], "bonds_at_the_saddle": "C–O 1.80 Å", "log10_prefactor": 13.6}]}, "the_precursor_alone": {"about": "One dose and purge of the precursor on the clean face at 400 °C, in rev-vdW-DF2's simulation.", "gases_given_off_less_taken_up_per_nm2": {"NiCl2(g)": -6.2, "[NiCl2]2(g)": -0.019}, "left_on_each_nm2": {"Cl*": 7.7}, "doubt": "For its gases to leave at 400 °C, the model's crowding has to weaken their binding: Cl2's by at least 2.2 eV. On a real face they may stay, or react in another way.", "one_of_its_routes": "NiCl2(g) → Ni(s) + 2 Cl*", "steps": [{"step": "NiCl2(g) → NiCl2*", "values": "as above"}, {"step": "NiCl2* → NiCl* + Cl*", "values": "as above"}, {"step": "NiCl* → Ni* + Cl*", "values": "as above"}, {"step": "Ni* → Ni(s)", "values": "as above"}]}, "by_thermodynamics": {"about": "Each reactant's most favourable overall reaction by itself or with the film, whatever its rate, among the calculated solids and this network's gases, by rev-vdW-DF2's free energy at 300 °C.", "NiCl2": {"reaction": "NiCl2(g) → NiCl2(s)", "electronic energy, and free energy at 200, 300 and 400 °C with each gas at 1 bar, in eV": {"rev-vdW-DF2": [-2.03, -1.04, -0.84, -0.64], "r²SCAN+rVV10": [-2.61, -1.61, -1.41, -1.22], "optB88-vdW": [-2.18, -1.18, -0.99, -0.79], "RPBE": [-0.91, 0.09, 0.29, 0.48]}, "agreement": "The functionals disagree on the sign at 300 °C, where they differ by up to 1.70 eV, or 193% of its mean size."}, "HCHO": {"reaction": "HCHO(g) → 1/2 CO2(g) + 1/2 CH4(g)", "electronic energy, and free energy at 200, 300 and 400 °C with each gas at 1 bar, in eV": {"rev-vdW-DF2": [-1.35, -1.21, -1.19, -1.17], "r²SCAN+rVV10": [-1.45, -1.31, -1.29, -1.28], "optB88-vdW": [-1.33, -1.19, -1.17, -1.15], "RPBE": [-1.36, -1.22, -1.21, -1.19]}, "agreement": "The functionals agree on the sign at 300 °C, where they differ by up to 0.12 eV, or 10% of its mean size."}}, "decomposition_in_the_gas": {"method": "Single points in Gaussian bases in our DFT code, on PBE0-D3(BJ) structures, for the single steps that a search with the learned potential OrbMol-v2 found likeliest. Saddles have transition-state theory's rates, and bonds that break without one a ceiling, from rejoining at every collision. The rates are for 10 Pa of the vapour in 100 Pa of N2, and are forward ones alone, so less is lost where the products rejoin. Surfaces, chains and routes of several steps aren't counted, and can be far faster. Against 5 measured rates of silanes' and aluminium alkyls' eliminations at high pressure, the rates were off by a mean factor of 18.1 in ωB97M-V, 19.8 in PBE0-D3(BJ) and 86.0 in r²SCAN-D4. As free-energy barriers, in ωB97M-V, 8 differences between them of over 0.2 eV (0.68 on average) were 29% off, and 100% had the right sign. So ωB97M-V missed our pass mark (tenfold, with differences under 50% off and 85% right in sign). No transition metal's rate was checked, nor the slowing at low pressure. These rates aren't in the simulation.", "NiCl2": {"fastest_at_400_°C": "NiCl2 → NiCl + Cl", "doubts": ["These are the rates of the route through single NiCl2 alone, and neither the vapour's rate nor a ceiling on it: at 300 °C it's mostly oligomers, which may decompose far faster by themselves."], "log10 of the calculated channels' forward rate per second at 200, 300 and 400 °C": {"ωB97M-V": [-29.8, -21.9, -16.8], "PBE0-D3(BJ)": [-31.4, -23.2, -17.9], "r²SCAN-D4": [-35.1, -26.2, -20.6], "ωB97M(2)": [-28.6, -20.9, -16.0], "CCSD(T)": [-32.5, -24.1, -18.7]}, "notes_on_the_results": {"doubts": ["The splitting of Ni2Cl4 isn't counted as decomposition. In ωB97M-V, under 0.1% of the formula units in 10 Pa are single NiCl2 at 100 °C, and 96.7% at 400 °C. The total lacks their reactions with each other, and the oligomers' own channels."]}}, "HCHO": {"fastest_at_400_°C": "HCHO → CO + H2", "log10 of the calculated channels' forward rate per second at 200, 300 and 400 °C": {"ωB97M-V": [-27.2, -20.6, -16.0], "PBE0-D3(BJ)": [-26.6, -20.1, -15.5], "r²SCAN-D4": [-25.1, -18.9, -14.5], "ωB97M(2)": [-28.1, -21.3, -16.5], "CCSD(T)": [-27.1, -20.5, -15.9]}}}}, "simulated_growth": {"about": "Simulated every 25 °C. Growth is the metal's atoms a nm² in the last cycle, and counts from 0.15. It's unlimited, as in chemical vapour deposition, if it's over 30 or if a dose of the precursor by itself still deposits over a quarter as much after 200 to 1,900 s of it, on the shared steps, which lack any traps or routes that this cycle's add. That deposit may then still be changing, by tenfold or more. What one reactant deposits otherwise is named at about that share, and etching is a net loss of the metal. Such rates assume an endless supply of gas. Self-limited growth needn't be saturated, since the cycle may clear the residues that stop a reactant by itself. A window is where growth is self-limited, the metal's share of the deposit is within 9 at.% of the film's, the precursor doesn't go on depositing with its residues, and no foreign solid is named. One is named only if it's favoured at the end of every dose (in unlimited growth, of the precursor's), among the elements and the incomplete set of compounds, nearly all binary, that were calculated. The face also has to hold over one atom a nm² of each of its foreign elements, even if only in whole ligands, so a solid may be favoured within a window too. Of several, the one that gains most for each of its atoms is named, though another may be more stable. All four functionals put every checked deposition from a halide, a carbonyl or RuO4 too far uphill, by about half of its enthalpy's mean size, so a lack of growth, or etching, may be false even where they agree.", "doubt": "For this halide the functionals may err downhill. rev-vdW-DF2's enthalpy of NiCl2(g) → Ni(s) + Cl2(g) at 25 °C is 0.29 eV, 63% under CCSD(T)'s 0.78 (which uses the metal's measured sublimation), and optB88-vdW's is near it. So their growth, above all by the precursor alone, may be false or begin too cold. With no Hubbard U, rev-vdW-DF2 forms NiO from its elements with a static energy of -1.50 eV, 40% less in size than r²SCAN+rVV10's -2.51, so it may miss an oxide. In rev-vdW-DF2 NiCl2's dose is over 10,000 times its vapour pressure at 50 to 275 °C, so it would probably just condense there. The model doesn't let it, so any growth there may be false.", "rev-vdW-DF2": {"°C": [100, 150, 200, 250, 300, 350, 400], "Ni in a cycle": [0, 0.018, 0.2, 1.4, 4.4, 5.8], "Ni from the precursor alone": [0.02, 0, 0, 0, 0.053, 0.41], "at_175_°C_where_the_cycles_give_no_growth": {"left_on_each_nm2": {"Cl*": 8.1}, "most_limiting_step": "Cl* + H* → HCl*, in the dose and purge of HCHO. Its barrier on the bare face is 1.76 eV. Made ten times faster both ways, it raises the growth a few cycles later from 0.06 to 0.47, the most of 7 tried that pile up no residue. Over the last 20 of 200 more cycles the mean growth is 0.47 with that haste, and 0.06 without."}}, "r²SCAN+rVV10": {"outcomes": {"50 °C": "no growth of Ni, with solid C favoured", "75 to 250 °C": "no growth of Ni, with solid NiCl2 favoured", "275 °C": "self-limited growth, with solid NiCl2 favoured", "300 to 475 °C": "self-limited growth", "500 to 600 °C": "self-limited growth, with solid C favoured", "625 to 650 °C": "unlimited growth, with solid C favoured"}, "°C": [100, 150, 200, 250, 300, 350, 400], "Ni in a cycle": [0, 0, 0.0081, 0.11, 0.66, 2.7, 4.0], "Ni from the precursor alone": [0.013, 0, 0, 0, 0, 0, 0], "at_250_°C_where_the_cycles_give_no_growth": {"left_on_each_nm2": {"Cl*": 8.6}, "most_limiting_step": "Cl* + H* → HCl*, in the dose and purge of HCHO. Its barrier on the bare face is 2.07 eV. Made ten times faster both ways, it raises the growth a few cycles later from 0.11 to 0.65, the most of 7 tried that pile up no residue. Over the last 20 of 200 more cycles the mean growth is 0.65 with that haste, and 0.11 without."}}, "optB88-vdW": {"outcomes": {"50 to 200 °C": "no growth of Ni", "225 to 400 °C": "self-limited growth", "425 to 650 °C": "unlimited growth, with solid C favoured"}, "°C": [100, 150, 200, 250, 300, 350, 400], "Ni in a cycle": [0, 0.0073, 0.1, 0.94, 3.6, 4.2, 4.7], "Ni from the precursor alone": [0.017, 0, 0, 0, 0.028, 0.22, 1.1], "at_200_°C_where_the_cycles_give_no_growth": {"left_on_each_nm2": {"Cl*": 8.1}, "most_limiting_step": "Cl* + H* → HCl*, in the dose and purge of HCHO. Its barrier on the bare face is 1.68 eV. Made ten times faster both ways, it raises the growth a few cycles later from 0.1 to 0.82, the most of 9 tried that pile up no residue. Over the last 20 of 200 more cycles the mean growth is 0.82 with that haste, and 0.1 without."}}, "RPBE": {"outcomes": {"50 to 225 °C": "no growth of Ni", "250 to 475 °C": "self-limited growth", "500 to 625 °C": "no growth of Ni", "650 °C": "unlimited growth"}, "°C": [100, 150, 200, 250, 300, 350, 400], "Ni in a cycle": [0, 0, 0.078, 0.27, 2.0, 1.8], "Ni from the precursor alone": [0, 0, 0, 0, 0, 0, 0], "at_225_°C_where_the_cycles_give_no_growth": {"left_on_each_nm2": {"Cl*": 4.6}, "most_limiting_step": "HCHO* → HCO* + H*, in the dose and purge of HCHO. Its barrier on the bare face is 0.35 eV. Made ten times faster both ways, it raises the growth a few cycles later from 0.085 to 0.23, the most of 8 tried that pile up no residue. Over the last 20 of 200 more cycles the mean growth is 0.23 with that haste, and 0.085 without."}}, "rev-vdW-DF2, if every adsorbate crowds every other": {"50 to 250 °C": "no growth of Ni", "275 to 350 °C": "self-limited growth", "375 °C": "self-limited growth, with solid C favoured", "400 to 650 °C": "unlimited growth, with solid C favoured"}, "rev-vdW-DF2, if a metal atom can join or leave the film with one halogen, as at a kink": {"50 °C": "no growth of Ni, with solid NiCl2 favoured", "75 to 175 °C": "no growth of Ni", "200 to 325 °C": "self-limited growth", "350 to 400 °C": "unlimited growth", "425 to 650 °C": "unlimited growth, with solid C favoured"}}, "one_simulated_cycle": {"about": "Cycle 17 of rev-vdW-DF2's simulation at 300 °C, on each nm². Only the largest amounts are given.", "doses": [{"dose": "NiCl2", "gases_given_off_less_taken_up": {"CO(g)": 3.0, "[NiCl2]2(g)": -0.19, "Cl2(g)": 0.053}, "left_after_its_purge": {"Cl*": 8.2}}, {"dose": "HCHO", "gases_given_off_less_taken_up": {"HCHO(g)": -6200, "CO(g)": 6100, "H2(g)": 6100, "HCl(g)": 7.5}, "left_after_its_purge": {"CO*": 3.0, "Cl*": 0.74}}]}, "simulated_window_up_to_400_°C": {"rev-vdW-DF2": "200 to 375 °C", "r²SCAN+rVV10": "300 to 400 °C", "optB88-vdW": "225 to 400 °C", "RPBE": "250 to 400 °C", "agreement": "All have one, and share 300 to 375 °C.", "rev-vdW-DF2, if every adsorbate crowds every other": "275 to 350 °C", "rev-vdW-DF2, if a metal atom can join or leave the film with one halogen, as at a kink": "200 to 325 °C", "caveat": "Within rev-vdW-DF2's window, a long dose of the precursor by itself favours solid NiCl2. So it would condense at this pressure.", "solids_within_a_cycle": "At 300 °C rev-vdW-DF2 favours solid NiCl2 after NiCl2, by 0.05 eV an atom; and C after HCHO, by 0.75 eV an atom. The model keeps such atoms on top, for another dose to remove, so a real film may be less pure, or that solid.", "self-limited growth, without the window's other conditions": {"rev-vdW-DF2": "200 to 375 °C", "r²SCAN+rVV10": "275 to 400 °C", "optB88-vdW": "225 to 400 °C", "RPBE": "250 to 400 °C"}}}